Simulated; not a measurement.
{"formula": "Na4Ce3BiS8", "space_group": "R-3m", "property": "band gap", "method": {"name": "HSE06, without phonons or spin–orbit coupling", "program": "dft", "known_error": "We have no test on such magnets, and in our tests on 44 magnetic insulators of 3d metals HSE06 missed the measured gap by 0.7 eV on average."}, "notes": ["Whether the gap is direct is left open, since the calculated cell is nearly 4 copies of a smaller one, whose bands it folds together.", "Spin–orbit coupling, which is left out, may narrow this gap.", "In our tests on 266 insulators with bismuth, it took 0.45 eV off the gap in the median, and up to 1.7.", "HSE06 with spin–orbit coupling isn't set up here for magnets.", "The remaining notes are on the crystal's structure and ground state.", "r²SCAN leaves the 4f electron of trivalent Ce at the Fermi level, which can make an insulator a metal. A partly filled 4f shell has several states in r²SCAN, and a calculation can end in one that is up to 0.1 eV per atom above the lowest.", "The ground state's two gaps alone don't show whether spin–orbit coupling has inverted the bands.", "r²SCAN can choose the wrong magnetic order, or give one to a crystal that really has none."], "caution": "The crystal's structure or ground state is in some doubt; see the notes after the results.", "structure": {"cell": {"a": 8.284, "c": 19.917}, "sites": [["Na", "3a", 0, 0, 0], ["Na", "9e", 0.5, 0, 0], ["Ce", "9d", 0.5, 0, 0.5], ["Bi", "3b", 0, 0, 0.5], ["S", "6c", 0, 0, 0.2448], ["S", "18h", 0.1681, 0.8319, 0.0877]], "relaxed_in": "r²SCAN", "starting_structure": "a calculated one from the Alexandria database"}, "values": {"band_gap_eV": 3.17, "gap_type": null, "least_direct_gap_eV": null, "band_gap_with_spin_orbit_eV": null}, "ground_state": {"method": "r²SCAN", "program": "dft", "energy_above_hull_meV_per_atom": 0, "band_gap_eV": 0.87, "band_gap_with_spin_orbit_eV": 0.59, "magnetic_order": "ferrimagnetic", "kind_of_order_is_decided_in_this_method": false}, "notes_on_the_results": {"notes": ["The remaining notes are on the crystal's structure and ground state.", "The magnetic order is undecided, since the lowest states are too close to rank with confidence.", "The magnetic order is in doubt, since the runs that ranked the orders may have filled the orbitals differently."]}, "run_times": {"this_property": ["HSE06 single point with band energies (16 atoms, 3×3×3 k-mesh, bands at 8 k-points, spin-polarised): 12 min on 16 vCPUs (Intel Xeon)."]}}